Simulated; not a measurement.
{"formula": "Na3MnV3S8", "space_group": "R-3m", "property": "band gap", "method": {"name": "HSE06, without phonons or spin–orbit coupling", "program": "dft", "known_error": "In our tests on 44 magnetic insulators of 3d metals, HSE06 missed the measured gap, mostly an edge of absorption, by 0.7 eV on average, and was usually too wide."}, "notes": ["The least direct gap is taken within one spin.", "HSE06's band edges were sought on its k-mesh, at points where the ground state's bands lie at or near their edges, and where its own levels pointed to a narrower gap. So a place that symmetry doesn't fix is usually taken from those bands, and is only rough.", "HSE06 can open a false gap in a magnetic chalcogenide, pnictide or intermetallic compound of V, Cr, Fe, Co or Ni that is really a metal, or make a real gap far too wide: in one of our tests three times the measured one.", "Coordinates of k are in the reciprocal axes of the conventional cell.", "The remaining notes are on the crystal's structure and ground state.", "r²SCAN can choose the wrong magnetic order, or give one to a crystal that really has none."], "caution": "The crystal's structure or ground state is in some doubt; see the notes after the results.", "values": {"band_gap_eV": 0.82, "gap_type": "indirect", "valence_top_at": "near k = (0.33, 0, 0.33)", "conduction_bottom_at": "zone-boundary point k = (0, 0.5, 1)", "least_direct_gap_eV": 0.9, "least_direct_gap_at": "zone-boundary point k = (0, 0.5, 1)"}, "structure": {"cell": {"a": 7.036, "c": 19.909}, "sites": [["Na", "9d", 0.5, 0, 0.5], ["Mn", "3a", 0, 0, 0], ["V", "9e", 0.5, 0, 0], ["S", "6c", 0, 0, 0.2653], ["S", "18h", 0.1635, 0.8365, 0.0668]], "relaxed_in": "r²SCAN", "starting_structure": "a calculated one from the Alexandria database"}, "ground_state": {"method": "r²SCAN", "program": "dft", "energy_above_hull_meV_per_atom": 0, "band_gap_eV": 0.14, "magnetic_order": "ferromagnetic"}, "notes_on_the_results": {"notes": ["Both edges belong to the majority spin.", "The remaining notes are on the crystal's structure and ground state.", "Calculated moments can open a gap as narrow as this crystal's in one that is really a metal, as r²SCAN's do in TaSe₂, though a real gap may also be wider."]}, "run_times": {"this_property": ["HSE06 single point with band energies, 3 runs (15 atoms, 3×3×3 k-mesh, bands at 5 k-points, spin-polarised): 49 to 90 s each on 16 vCPUs (Intel Xeon), summing to 3.5 min.", "PBEsol+U single point, 6 runs (15 atoms, 2×2×2 k-mesh, spin-polarised): 8 to 30 s each on 4 vCPUs (Intel Xeon), summing to 1.7 min.", "PBEsol+U search for the lowest filling of the orbitals (15 atoms, 2×2×2 k-mesh, spin-polarised, light settings): 3.3 min on 4 vCPUs (Intel Xeon).", "Together these used 76 vCPU-minutes."]}}